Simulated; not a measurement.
{"formula": "LaMgPdZn2", "space_group": "Imm2", "property": "relaxed structure and formation energy", "method": {"name": "r²SCAN", "program": "dft", "known_error": "On alloys and other crystals with few anions or none in our tests, it missed measured formation enthalpies by 0.05 eV per atom and volumes by 1.5% on average. Its competing phases and elements may have used any of our builds. Put on one zero, their energies agreed within 0.13 meV per atom in nine of ten, but about one magnetic run in fifty ended in another state."}, "notes": ["A learned potential took the relaxation's first steps, and DFT finished it. No distortion of lower symmetry was looked for, except any that an order of spins or orbitals brings, so the crystal may be unstable against one.", "The hull is built from a list of measured and predicted phases of these elements, in the same method. Most of those were relaxed by a learned potential and then loosely by DFT, which in a few left the potential's cell as it was.", "In our tests the cohesive energies of 22 transition metals missed by 0.4 eV per atom on average, and a compound carries its elements' errors in proportion.", "The states at the Fermi level are averaged over about 0.1 eV.", "A label such as Zn1 counts that element's sites, in the structure's order.", "Our list of phases has no other structure of this formula, so none was compared."], "values": {"formation_energy_eV_per_atom": -0.491, "energy_above_hull_meV_per_atom": 39, "cohesive_energy_eV_per_atom": 3.03, "band_gap_eV": 0.0, "states_at_fermi_level_per_eV_per_atom": 0.6, "unenhanced_sommerfeld_coefficient_mJ_per_K2_per_mol_of_atoms": 1.4, "density_g_per_cm3": 6.46, "volume_Å3_per_atom": 20.59, "magnetic_order": "none", "dimensions_of_bonding": 3, "is_polar": true, "nearest_neighbours_Å": {"Pd–Zn": 2.61, "Zn–Zn": 2.67, "Mg–Pd": 2.69, "La–Pd": 3.14}, "neighbours": {"La": "4 Pd at 3.14 Å, 6 Zn (4 at 3.22 and 2 at 3.60 Å) and 4 Mg (2 at 3.62 and 2 at 3.75 Å)", "Mg": "2 Pd at 2.69 Å, 6 Zn (2 at 2.71 and 4 at 2.90 Å) and 4 La (2 at 3.62 and 2 at 3.75 Å)", "Pd": "3 Zn (1 at 2.61 and 2 at 2.73 Å), 2 Mg at 2.69 Å and 4 La at 3.14 Å", "Zn1": "1 Pd at 2.61 Å, 2 Zn at 2.67 Å, 2 Mg at 2.71 Å and 4 La at 3.22 Å", "Zn2": "2 Zn at 2.67 Å, 2 Pd at 2.73 Å, 4 Mg at 2.90 Å and 2 La at 3.60 Å"}, "lowest_mixture_of_other_formulas": [{"formula": "LaZn4", "space_group": "Cmcm", "share_of_atoms": 0.429, "formation_energy_eV_per_atom": -0.372, "structure_is_from": "the Materials Project"}, {"formula": "LaMg2Pd", "space_group": "Cmcm", "share_of_atoms": 0.229, "formation_energy_eV_per_atom": -0.54, "structure_is_from": "the Materials Project"}, {"formula": "MgPd", "space_group": "Pm-3m", "share_of_atoms": 0.171, "formation_energy_eV_per_atom": -0.717, "structure_is_from": "the Materials Project"}, {"formula": "LaPdZn", "space_group": "Pnma", "share_of_atoms": 0.171, "formation_energy_eV_per_atom": -0.723, "structure_is_from": "the Materials Project"}], "energy_above_that_mixture_meV_per_atom": 39}, "structure": {"cell": {"a": 4.046, "b": 4.152, "c": 12.258}, "sites": [["La", "2a", 0, 0, 0], ["Mg", "2b", 0, 0.5, 0.2423], ["Pd", "2a", 0, 0, 0.5977], ["Zn", "2a", 0, 0, 0.3848], ["Zn", "2b", 0, 0.5, 0.7425]], "relaxed_in": "r²SCAN", "before_relaxation": {"source": "a calculated one from the Alexandria database", "space_group": "Imm2", "cell": {"a": 3.907, "b": 4.305, "c": 12.489}, "sites": [["La", "2a", 0, 0, 0], ["Mg", "2b", 0, 0.5, 0.2423], ["Pd", "2a", 0, 0, 0.5914], ["Zn", "2a", 0, 0, 0.3806], ["Zn", "2b", 0, 0.5, 0.7319]]}}, "notes_on_the_results": {"notes": ["The formation energy is relative to double hcp La, hcp Mg, fcc Pd (ferromagnetic in r²SCAN, unlike the real metal; the moments lower that metal by about 10 meV per Pd atom) and hcp Zn.", "No lower state came from starting with parallel or opposed spins."]}, "run_times": {"relaxation_and_ground_state": ["The learned potential PET-MAD, first guess at the structure, which DFT may not use (5 atoms): 12 s on 4 vCPUs (AMD EPYC).", "r²SCAN single point, 7 runs: from 7 s (5 atoms, 288 k-points, light settings) to 24 s (10 atoms, 144 k-points, spin-polarised, light settings) on 4 vCPUs (AMD EPYC), summing to 96 s.", "r²SCAN single point, 3 runs (10 atoms, 144 k-points, spin-polarised, light settings): 11 to 12 s each on 16 vCPUs (AMD EPYC), summing to 35 s.", "r²SCAN relaxation (5 atoms, 392 k-points, 5 steps): 20 s on 4 vCPUs (AMD EPYC).", "r²SCAN relaxation (5 atoms, 864 k-points, 5 steps): 13 s on 16 vCPUs (AMD EPYC).", "r²SCAN single point with band energies (5 atoms, 480 k-points, bands at 331 k-points): 23 s on 4 vCPUs (AMD EPYC).", "Together these used 23 vCPU-minutes."]}}